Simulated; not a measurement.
{"series": "infrared bands: on hydroxylated α-Al₂O₃(0001), with 15.3 bridging OH per nm²: first SiMe₃(NMe₂) binds at O–H and loses NMe₂ as HNMe₂; and in this step a precursor of Al displaces the grafted silyl group, which leaves with Me", "what_changes": "the rest of the precursor", "about": "These values are gathered from the members' own records, and the series may have further members that aren't given here. A pair of members is compared in the methods that have both. The methods disagree on it if two put it in opposite orders, each by more than any stated margin, and it's otherwise too close to tell if one is within that margin. Signs are counted likewise. A percentage is null where the mean size is within the margin. Agreement between methods doesn't show that they're right.", "quantities": [{"quantity": "the harmonic wavenumber of the mean O–H stretch of hydrogen-bonded OH on two A and M, after the step, in cm⁻¹", "methods_and_checks": ["Plane-wave PAW DFT on slabs in VASP 6.6.1, with each method's force constants at its own minimum, for the atoms around the named group alone. In the quantity's name, M stands for an added group's central atom, A for one of the face's own atoms other than C, N, O or a chalcogen, and Hal for a halogen. A mean is over r²SCAN+rVV10's modes of that motion, by our code's assignment, whatever their phase or intensity, so neither it nor a highest mode need be where a member's band peaks. The other methods' modes are matched to those. Anharmonicity, which these values lack, lowers a stretch of H by about 4%, or more if it's hydrogen-bonded. Against 27 measured bands of groups on oxides and nitrides, mostly as powders or films, r²SCAN+rVV10's wavenumbers (with anharmonicity for stretches of H, and otherwise harmonic) are a median 1.5% off, or 27 cm⁻¹, with 11 too high. 25 are within 6%, and the worst is 9% off. Of 24 differences of 20 cm⁻¹ or more between like bands, 19 have the right sign, and their median error is 60%. 2 more measured bands couldn't be matched with a calculated one. 1 hadn't finished, and couldn't turn the verdict. That missed our marks, which were a median of 2.5%, nine in ten within 6%, four signs in five, and differences to 50%."], "members": [{"member": "AlMe₃ monomer", "note": "Here it's the mean O–H stretch of hydrogen-bonded OH on three Al.", "r²SCAN+rVV10": 3257.0, "rev-vdW-DF2": 3094.0, "PBEsol": 3026.0}, {"member": "Al₂Me₆", "note": "Here it's the mean O–H stretch of hydrogen-bonded OH on three Al.", "r²SCAN+rVV10": 3209.0, "rev-vdW-DF2": 3039.0, "PBEsol": 2950.0}], "agreement": {"margin": 10.0, "all methods": {"on_each_member's_sign": {"agree": 2, "disagree": 0}, "on_each_pair's_order": {"agree": 1, "disagree": 0}}, "rev-vdW-DF2 against r²SCAN+rVV10": {"on_each_member's_sign": {"agree": 2, "disagree": 0}, "on_each_pair's_order": {"agree": 1, "disagree": 0}, "mean_difference": -166.0, "mean_absolute_difference_as_percent_of_the_mean_size": 5.2, "mean_absolute_difference_in_changes_between_members_as_percent_of_their_mean_size": 14.6}, "PBEsol against r²SCAN+rVV10": {"on_each_member's_sign": {"agree": 2, "disagree": 0}, "on_each_pair's_order": {"agree": 1, "disagree": 0}, "mean_difference": -245.0, "mean_absolute_difference_as_percent_of_the_mean_size": 7.6, "mean_absolute_difference_in_changes_between_members_as_percent_of_their_mean_size": 58.3}}}, {"quantity": "the harmonic wavenumber of the mean C–H stretch of CH₃ on M, after the step, in cm⁻¹", "methods_and_checks": ["Plane-wave PAW DFT on slabs in VASP 6.6.1, with each method's force constants at its own minimum, for the atoms around the named group alone. In the quantity's name, M stands for an added group's central atom, A for one of the face's own atoms other than C, N, O or a chalcogen, and Hal for a halogen. A mean is over r²SCAN+rVV10's modes of that motion, by our code's assignment, whatever their phase or intensity, so neither it nor a highest mode need be where a member's band peaks. The other methods' modes are matched to those. Anharmonicity, which these values lack, lowers a stretch of H by about 4%, or more if it's hydrogen-bonded. Against 27 measured bands of groups on oxides and nitrides, mostly as powders or films, r²SCAN+rVV10's wavenumbers (with anharmonicity for stretches of H, and otherwise harmonic) are a median 1.5% off, or 27 cm⁻¹, with 11 too high. 25 are within 6%, and the worst is 9% off. Of 24 differences of 20 cm⁻¹ or more between like bands, 19 have the right sign, and their median error is 60%. 2 more measured bands couldn't be matched with a calculated one. 1 hadn't finished, and couldn't turn the verdict. That missed our marks, which were a median of 2.5%, nine in ten within 6%, four signs in five, and differences to 50%."], "members": [{"member": "AlMe₃ monomer", "note": "Here it's the mean C–H stretch of CH₃ on Al.", "r²SCAN+rVV10": 3024.0, "rev-vdW-DF2": 2945.0, "PBEsol": 2975.0}, {"member": "Al₂Me₆", "note": "Here it's the mean C–H stretch of CH₃ on Al.", "r²SCAN+rVV10": 3031.0, "rev-vdW-DF2": 2953.0, "PBEsol": 2975.0}], "agreement": {"margin": 10.0, "all methods": {"on_each_member's_sign": {"agree": 2, "disagree": 0}, "on_each_pair's_order": {"agree": 0, "disagree": 0, "too_close_to_tell": 1}}, "rev-vdW-DF2 against r²SCAN+rVV10": {"on_each_member's_sign": {"agree": 2, "disagree": 0}, "on_each_pair's_order": {"agree": 0, "disagree": 0, "too_close_to_tell": 1}, "mean_difference": -78.5, "mean_absolute_difference_as_percent_of_the_mean_size": 2.6, "mean_absolute_difference_in_changes_between_members_as_percent_of_their_mean_size": null}, "PBEsol against r²SCAN+rVV10": {"on_each_member's_sign": {"agree": 2, "disagree": 0}, "on_each_pair's_order": {"agree": 0, "disagree": 0, "too_close_to_tell": 1}, "mean_difference": -52.5, "mean_absolute_difference_as_percent_of_the_mean_size": 1.7, "mean_absolute_difference_in_changes_between_members_as_percent_of_their_mean_size": null}}}, {"quantity": "the harmonic wavenumber of the mean umbrella of CH₃ on M, after the step, in cm⁻¹", "methods_and_checks": ["Plane-wave PAW DFT on slabs in VASP 6.6.1, with each method's force constants at its own minimum, for the atoms around the named group alone. In the quantity's name, M stands for an added group's central atom, A for one of the face's own atoms other than C, N, O or a chalcogen, and Hal for a halogen. A mean is over r²SCAN+rVV10's modes of that motion, by our code's assignment, whatever their phase or intensity, so neither it nor a highest mode need be where a member's band peaks. The other methods' modes are matched to those. Anharmonicity, which these values lack, lowers a stretch of H by about 4%, or more if it's hydrogen-bonded. Against 27 measured bands of groups on oxides and nitrides, mostly as powders or films, r²SCAN+rVV10's wavenumbers (with anharmonicity for stretches of H, and otherwise harmonic) are a median 1.5% off, or 27 cm⁻¹, with 11 too high. 25 are within 6%, and the worst is 9% off. Of 24 differences of 20 cm⁻¹ or more between like bands, 19 have the right sign, and their median error is 60%. 2 more measured bands couldn't be matched with a calculated one. 1 hadn't finished, and couldn't turn the verdict. That missed our marks, which were a median of 2.5%, nine in ten within 6%, four signs in five, and differences to 50%."], "members": [{"member": "AlMe₃ monomer", "note": "Here it's the mean umbrella of CH₃ on Al.", "r²SCAN+rVV10": 1215.0, "rev-vdW-DF2": 1188.0, "PBEsol": 1161.0}, {"member": "Al₂Me₆", "note": "Here it's the mean umbrella of CH₃ on Al.", "r²SCAN+rVV10": 1185.0, "rev-vdW-DF2": 1162.0, "PBEsol": 1135.0}], "agreement": {"margin": 10.0, "all methods": {"on_each_member's_sign": {"agree": 2, "disagree": 0}, "on_each_pair's_order": {"agree": 1, "disagree": 0}}, "rev-vdW-DF2 against r²SCAN+rVV10": {"on_each_member's_sign": {"agree": 2, "disagree": 0}, "on_each_pair's_order": {"agree": 1, "disagree": 0}, "mean_difference": -25.0, "mean_absolute_difference_as_percent_of_the_mean_size": 2.1, "mean_absolute_difference_in_changes_between_members_as_percent_of_their_mean_size": 13.3}, "PBEsol against r²SCAN+rVV10": {"on_each_member's_sign": {"agree": 2, "disagree": 0}, "on_each_pair's_order": {"agree": 1, "disagree": 0}, "mean_difference": -52.0, "mean_absolute_difference_as_percent_of_the_mean_size": 4.3, "mean_absolute_difference_in_changes_between_members_as_percent_of_their_mean_size": 13.3}}}, {"quantity": "the harmonic wavenumber of the highest heavy-atom stretch of OH on two A, after the step, in cm⁻¹", "methods_and_checks": ["Plane-wave PAW DFT on slabs in VASP 6.6.1, with each method's force constants at its own minimum, for the atoms around the named group alone. In the quantity's name, M stands for an added group's central atom, A for one of the face's own atoms other than C, N, O or a chalcogen, and Hal for a halogen. A mean is over r²SCAN+rVV10's modes of that motion, by our code's assignment, whatever their phase or intensity, so neither it nor a highest mode need be where a member's band peaks. The other methods' modes are matched to those. Anharmonicity, which these values lack, lowers a stretch of H by about 4%, or more if it's hydrogen-bonded. Against 27 measured bands of groups on oxides and nitrides, mostly as powders or films, r²SCAN+rVV10's wavenumbers (with anharmonicity for stretches of H, and otherwise harmonic) are a median 1.5% off, or 27 cm⁻¹, with 11 too high. 25 are within 6%, and the worst is 9% off. Of 24 differences of 20 cm⁻¹ or more between like bands, 19 have the right sign, and their median error is 60%. 2 more measured bands couldn't be matched with a calculated one. 1 hadn't finished, and couldn't turn the verdict. That missed our marks, which were a median of 2.5%, nine in ten within 6%, four signs in five, and differences to 50%."], "members": [{"member": "AlMe₃ monomer", "note": "Here it's the highest heavy-atom stretch of OH on two Al.", "r²SCAN+rVV10": 681.0, "rev-vdW-DF2": 663.0, "PBEsol": 661.0}, {"member": "Al₂Me₆", "note": "Here it's the highest heavy-atom stretch of OH on two Al.", "r²SCAN+rVV10": 687.0, "rev-vdW-DF2": 668.0, "PBEsol": 667.0}], "agreement": {"margin": 10.0, "all methods": {"on_each_member's_sign": {"agree": 2, "disagree": 0}, "on_each_pair's_order": {"agree": 0, "disagree": 0, "too_close_to_tell": 1}}, "rev-vdW-DF2 against r²SCAN+rVV10": {"on_each_member's_sign": {"agree": 2, "disagree": 0}, "on_each_pair's_order": {"agree": 0, "disagree": 0, "too_close_to_tell": 1}, "mean_difference": -18.5, "mean_absolute_difference_as_percent_of_the_mean_size": 2.7, "mean_absolute_difference_in_changes_between_members_as_percent_of_their_mean_size": null}, "PBEsol against r²SCAN+rVV10": {"on_each_member's_sign": {"agree": 2, "disagree": 0}, "on_each_pair's_order": {"agree": 0, "disagree": 0, "too_close_to_tell": 1}, "mean_difference": -20.0, "mean_absolute_difference_as_percent_of_the_mean_size": 2.9, "mean_absolute_difference_in_changes_between_members_as_percent_of_their_mean_size": null}}}]}